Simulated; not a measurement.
{"formula": "PbHf(AsO4)2", "space_group": "C2/m", "property": "relaxed structure and formation energy", "method": {"name": "r²SCAN", "program": "dft", "known_error": "On oxides and halides in our tests, it missed measured formation enthalpies by 0.07 eV per atom and volumes by 1% on average. Its competing phases and elements may have used any of our builds. Put on one zero, their energies agreed within 0.13 meV per atom in nine of ten, but about one magnetic run in fifty ended in another state."}, "notes": ["A learned potential took the relaxation's first steps, and DFT finished it. No distortion of lower symmetry was looked for, except any that an order of spins or orbitals brings, so the crystal may be unstable against one.", "The values with spin–orbit coupling rest on a further run, with no atom moved. All the others leave it out. In our tests on four compounds of Pb, formation energies lay 0.12 eV per atom below measured enthalpies on average without the coupling, and 0.03 below with it.", "The hull is built from a list of measured and predicted phases of these elements, in the same method. Most of those were relaxed by a learned potential and then loosely by DFT, which in a few left the potential's cell as it was.", "In our tests the cohesive energies of 22 transition metals missed by 0.4 eV per atom on average, and a compound carries its elements' errors in proportion.", "Without spin–orbit coupling, which lowers free atoms of Tl, Pb, Bi and Po, the cohesive energy is too high.", "A label such as O1 counts that element's sites, in the structure's order.", "Through its 6 O, Pb shares edges with 2 Hf, and corners with 6 As. Through its 6 O, Hf shares edges with 2 Pb, and corners with 6 As. Through its 4 O, As shares corners with 3 Pb and 3 Hf.", "The formation energy is relative to fcc Pb, hcp Hf, black As (not its usual form) and O₂ molecules.", "Our list of phases has no other structure of this formula, so none was compared.", "The gap in r²SCAN is typically 20 to 30% too narrow, by our tests.", "With spin–orbit coupling a gap in r²SCAN is usually too narrow, so it needn't be nearer the real one than the gap without."], "values": {"formation_energy_eV_per_atom": -1.997, "energy_above_hull_meV_per_atom": 8, "cohesive_energy_eV_per_atom": 5.13, "band_gap_eV": 4.32, "gap_is_direct": false, "least_direct_gap_eV": 4.5, "density_g_per_cm3": 6.1, "volume_Å3_per_atom": 15.06, "magnetic_order": "none", "formation_energy_with_spin_orbit_eV_per_atom": -1.964, "band_gap_with_spin_orbit_eV": 4.1, "least_direct_gap_with_spin_orbit_eV": 4.16, "dimensions_of_bonding": 3, "is_polar": false, "nearest_neighbours_Å": {"As–O": 1.65, "Hf–O": 2.02, "Pb–O": 2.57}, "neighbours": {"Pb": "6 O (2 at 2.57 and 4 at 2.67 Å)", "Hf": "6 O (2 at 2.02 and 4 at 2.09 Å) [HfO₆ octahedron, angles 85 to 95°]", "As": "4 O (1 at 1.65, 1 at 1.68 and 2 at 1.71 Å) [AsO₄ tetrahedron, angles 106 to 118°]", "O1": "1 As at 1.68 Å and 1 Hf at 2.02 Å (As–O–Hf 142°)", "O2": "1 As at 1.65 Å and 1 Pb at 2.57 Å (As–O–Pb 125°)", "O3": "1 As at 1.71 Å, 1 Hf at 2.09 Å (As–O–Hf 134°) and 1 Pb at 2.67 Å"}, "shortest_distances_of_other_pairs_Å": {"Pb–Hf": 3.8}, "lowest_mixture_of_other_formulas": [{"formula": "Hf2O(AsO4)2", "space_group": "C2/m", "share_of_atoms": 0.542, "formation_energy_eV_per_atom": -2.492, "structure_is_by_analogy": true}, {"formula": "Pb3(AsO4)2", "space_group": "P2_1/c", "share_of_atoms": 0.271, "formation_energy_eV_per_atom": -1.453, "structure_is_from": "the Materials Project"}, {"formula": "PbAs2O6", "space_group": "P-31m", "share_of_atoms": 0.188, "formation_energy_eV_per_atom": -1.393, "structure_is_from": "the Materials Project"}], "energy_above_that_mixture_meV_per_atom": 8}, "structure": {"cell": {"a": 8.506, "b": 5.596, "c": 7.599, "beta": 91.73}, "sites": [["Pb", "2a", 0, 0, 0], ["Hf", "2c", 0, 0, 0.5], ["As", "4i", 0.3637, 0, 0.7274], ["O", "4i", 0.2342, 0, 0.5564], ["O", "4i", 0.2933, 0, 0.9277], ["O", "8j", 0.0224, 0.2519, 0.2986]], "relaxed_in": "r²SCAN", "before_relaxation": {"source": "a calculated one, made by putting other elements into a structure from the Materials Project or the Crystallography Open Database and relaxing it with the learned potential PET-OMat", "space_group": "C2/m", "cell": {"a": 8.691, "b": 5.668, "c": 7.646, "beta": 90.88}, "sites": [["Pb", "2a", 0, 0, 0], ["Hf", "2c", 0, 0, 0.5], ["As", "4i", 0.3587, 0, 0.7266], ["O", "4i", 0.229, 0, 0.5563], ["O", "4i", 0.2882, 0, 0.9304], ["O", "8j", 0.0268, 0.2509, 0.3003]]}}, "notes_on_the_results": {"notes": ["No moments survive from a start with parallel spins.", "The band gap is indirect, from the zone-boundary point k = (0.5, 0.5, −0.5) to the zone-boundary point k = (1, 0, −0.5). The least direct gap lies at the zone-boundary point k = (1, 0, −0.5). Here k is in the reciprocal axes of the conventional cell."]}, "run_times": {"relaxation_and_ground_state": ["The learned potential PET-MAD, first guess at the structure, which DFT may not use (12 atoms): 15 s on 4 vCPUs (Intel Xeon).", "r²SCAN single point, 2 runs (12 atoms, 48 k-points): 8 s and 14 s (spin-polarised) on 4 vCPUs (Intel Xeon).", "r²SCAN relaxation (12 atoms, 48 k-points, 7 steps): 20 s on 4 vCPUs (Intel Xeon).", "r²SCAN relaxation (12 atoms, 240 k-points, 2 steps): 8 s on 16 vCPUs (Intel Xeon).", "r²SCAN single point with band energies (12 atoms, 48 k-points, bands at 104 k-points): 5 s on 16 vCPUs (AMD EPYC).", "r²SCAN single point with band energies (12 atoms, 48 k-points, bands at 47 k-points): 14 s on 4 vCPUs (Intel Xeon).", "r²SCAN+SOC single point with band energies, 2 runs (12 atoms, 48 k-points): 13 s (bands at 11 k-points) and 16 s (with a search for the band edges over many further k-points) on 16 vCPUs (Intel Xeon).", "Together these used 16 vCPU-minutes."]}}